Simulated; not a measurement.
{"formula": "HfPt2Zn3", "space_group": "P6/mmm", "property": "relaxed structure and formation energy", "method": {"name": "r²SCAN", "program": "our DFT code", "known_error": "On alloys and other crystals with few anions or none in our tests, it missed measured formation enthalpies by 0.05 eV per atom and volumes by 1.5% on average. Its competing phases and elements may have used any of our builds. Put on one zero, their energies agreed within 0.13 meV per atom in nine of ten, but about one magnetic run in fifty ended in another state."}, "notes": ["A learned potential took the relaxation's first steps, and DFT finished it. No distortion of lower symmetry was looked for, except any that an order of spins or orbitals brings, so the crystal may be unstable against one.", "The values with spin–orbit coupling rest on a further run, with no atom moved. All the others leave it out. In our tests on six compounds, our DFT code and VASP differed by 0.01 eV per atom on average in the coupling's effect on the formation energy.", "The hull is built from a list of measured and predicted phases of these elements, in the same method. Most of those were relaxed by a learned potential and then loosely by DFT, which in a few left the potential's cell as it was.", "In our tests the cohesive energies of 22 transition metals missed by 0.4 eV per atom on average, and a compound carries its elements' errors in proportion.", "The states at the Fermi level are averaged over about 0.1 eV.", "The formation energy is relative to hcp Hf, fcc Pt and hcp Zn.", "Our list of phases has no other structure of this formula, so none was compared."], "values": {"formation_energy_eV_per_atom": -0.65, "energy_above_hull_meV_per_atom": 69, "cohesive_energy_eV_per_atom": 4.34, "band_gap_eV": 0.0, "states_at_fermi_level_per_eV_per_atom": 0.56, "unenhanced_sommerfeld_coefficient_mJ_per_K2_per_mol_of_atoms": 1.33, "density_g_per_cm3": 13.35, "volume_Å3_per_atom": 15.85, "magnetic_order": "none", "formation_energy_with_spin_orbit_eV_per_atom": -0.638, "band_gap_with_spin_orbit_eV": 0.0, "states_at_fermi_level_with_spin_orbit_per_eV_per_atom": 0.54, "dimensions_of_bonding": 3, "is_polar": false, "nearest_neighbours_Å": {"Zn–Zn": 2.52, "Pt–Zn": 2.61, "Hf–Pt": 2.91}, "neighbours": {"Hf": "6 Pt at 2.91 Å and 12 Zn at 3.32 Å", "Pt": "6 Zn at 2.61 Å, 3 Hf at 2.91 Å and 3 Pt at 2.91 Å", "Zn": "4 Zn at 2.52 Å, 4 Pt at 2.61 Å and 4 Hf at 3.32 Å [distorted icosahedron]"}, "lowest_mixture_of_other_formulas": [{"formula": "PtZn3", "space_group": "I4/mmm", "share_of_atoms": 0.444, "formation_energy_eV_per_atom": -0.441, "structure_is_from": "the Materials Project"}, {"formula": "HfPtZn", "space_group": "Cmcm", "share_of_atoms": 0.333, "formation_energy_eV_per_atom": -0.908, "structure_is_by_analogy": true}, {"formula": "HfPt2Zn", "space_group": "Pmmn", "share_of_atoms": 0.222, "formation_energy_eV_per_atom": -0.991, "structure_is_from": "OQMD"}], "energy_above_that_mixture_meV_per_atom": 69}, "structure": {"cell": {"a": 5.037, "c": 4.328}, "sites": [["Hf", "1a", 0, 0, 0], ["Pt", "2c", "1/3", "2/3", 0], ["Zn", "3g", 0.5, 0, 0.5]], "relaxed_in": "r²SCAN", "before_relaxation": {"source": "a calculated one from the Alexandria database", "space_group": "P6/mmm", "cell": {"a": 5.08, "c": 4.374}, "sites": [["Hf", "1a", 0, 0, 0], ["Pt", "2c", "1/3", "2/3", 0], ["Zn", "3g", 0.5, 0, 0.5]]}}, "notes_on_the_results": {"notes": ["No lower state came from starting with parallel or opposed spins."]}, "run_times": {"relaxation_and_ground_state": ["The learned potential PET-MAD, first guess at the structure, which DFT may not use (6 atoms): 13 s on 4 vCPUs (AMD EPYC).", "Our DFT code, r²SCAN single point, 10 runs: from 5 s (6 atoms, 392 k-points, light settings) to 34 s (12 atoms, 192 k-points, spin-polarised, light settings) on 4 vCPUs (AMD EPYC), summing to 2.5 min.", "Our DFT code, r²SCAN relaxation (6 atoms, 576 k-points, 5 steps): 17 s on 4 vCPUs (AMD EPYC).", "Our DFT code, r²SCAN single point with band energies (6 atoms, 576 k-points, bands at 192 k-points): 10 s on 4 vCPUs (AMD EPYC).", "Our DFT code, r²SCAN single point with density of states (6 atoms, 252 k-points, 2,016-point k-mesh for the density of states): 7 s on 4 vCPUs (AMD EPYC).", "Our DFT code, r²SCAN+SOC single point with density of states (6 atoms, 252 k-points, 2,016-point k-mesh for the density of states): 17 s on 16 vCPUs (AMD EPYC).", "Together these used 18 vCPU-minutes."]}}